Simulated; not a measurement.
{"formula": "LaSnBi", "space_group": "Cmcm", "property": "plasma frequency and Fermi velocity", "method": {"name": "r²SCAN+rVV10", "program": "The DFT code and BoltzTraP2 26.3.1", "known_error": "In our tests on 28 metals, its plasma frequencies missed the measured ones by 13% in the median and were mostly too high, most of all in the magnets Fe and FeSn, at 1.7 and 2.6 times the measured."}, "notes": ["BoltzTraP2 interpolated the bands from 3553 irreducible k-points. The sums over the Fermi surface are at 300 K, without spin–orbit coupling. The plasma frequency is Drude's, unscreened. All electrons are taken to have one mean free path λ, which isn't calculated. Correlations that make electrons heavier are left out."], "structure": {"cell": {"a": 4.646, "b": 17.955, "c": 4.469}, "sites": [["La", "4c", 0, 0.1041, 0.25], ["Sn", "4c", 0, 0.4478, 0.25], ["Bi", "4c", 0, 0.749, 0.25]], "relaxed_in": "r²SCAN+rVV10", "starting_structure": "a calculated one from the Alexandria database"}, "values": {"plasma_frequency_eV": 4.65, "rms_fermi_velocity_1e5_m_per_s": 9.16, "resistivity_times_mean_free_path_1e-16_ohm_m2": 22.8, "lowest_plasma_frequency_eV": 1.86, "highest_plasma_frequency_eV": 5.8, "resistivity_times_mean_free_path_along_best_axis_1e-16_ohm_m2": 15.8, "resistivity_times_mean_free_path_along_worst_axis_1e-16_ohm_m2": 92.4}, "ground_state": {"method": "r²SCAN+rVV10", "program": "dft", "energy_above_hull_meV_per_atom": 5, "magnetic_order": "none"}, "notes_on_the_results": {"notes": ["The plasma frequency is 5.80 eV along a, 5.27 along c and 1.86 along b, with a root mean square of 4.65. On their own k-mesh, these sums have 0.31 states per eV and atom at the Fermi level.", "The resistivity times λ is 15.8 × 10⁻¹⁶ Ω m² along a, 17.4 along c and 92.4 along b, with a harmonic mean of 22.8."]}, "run_times": {"this_property": ["r²SCAN+rVV10 single point with band energies (6 atoms, 280 k-points, bands at 79 k-points): 15 s on 4 vCPUs (AMD EPYC).", "r²SCAN+rVV10 single point with band energies, 9 runs (6 atoms, 280 k-points): from 8 s (bands at 204 k-points) to 29 s (bands at 1,777 k-points) on 16 vCPUs (AMD EPYC), summing to 2.4 min.", "BoltzTraP2, band interpolation and Boltzmann transport, 4 runs (6 atoms): from 5 s (4 bands, 79 irreducible k-points) to 10 s (5 bands, 489 irreducible k-points) on 4 vCPUs (Intel Xeon), summing to 31 s.", "BoltzTraP2, band interpolation and Boltzmann transport (6 atoms, 5 bands, 3,553 irreducible k-points): 99 s on 32 vCPUs (AMD EPYC).", "Together these used 95 vCPU-minutes."]}}